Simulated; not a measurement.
{"formula": "Mn3V(PO4)6", "space_group": "R3", "property": "magnetic ground state among collinear orders", "method": {"name": "r²SCAN+U (U = 1.7 eV on Mn and 1 eV on V)", "program": "dft", "known_error": "On oxides and halides with a U in our tests, it told rightly whether a magnet has a net moment or is an antiferromagnet in 158 of 184, missed measured ordered moments by 0.3 μB on average, and gave an order to 10 of 11 that really have none. Its competing phases and elements may have used one too. Put on one zero, their energies agreed within 0.13 meV per atom in nine of ten, but about one magnetic run in fifty ended in another state."}, "notes": ["The moments are spins alone, and a site's is that within a sphere whose radius is about 0.4 of its atom's shortest bond.", "A label such as Mn1 counts that element's sites, in the structure's order.", "The polarisation is averaged over about 0.1 eV."], "caution": "Some of these results are doubtful; see the notes after them.", "values": {"magnetic_order": "ferrimagnetic", "kind_of_order_is_decided_in_this_method": false, "net_moment_μB_per_formula_unit": 2.0, "magnetisation_T": 0.057, "site_moments_μB": {"Mn1": 2.53, "Mn2": -2.55, "Mn3": 2.62, "V": 0.05, "O1": -0.04, "O2": -0.06, "O3": -0.06, "O4": -0.04, "O7": -0.04, "O8": -0.04}, "spin_polarisation_at_fermi_level_percent": 91, "whole_band_gap_of_the_insulating_spin_eV": 1.92, "list_of_orders": [{"order": "the ground state's order (spins opposed in all of the Mn1–Mn2 pairs at 4.58 Å, all of the Mn2–Mn3 pairs at 4.77 Å and all of the Mn1–Mn2 pairs at 5.34 Å)", "energy_meV_per_magnetic_atom": -5.2}, {"order": "spins opposed in none of the Mn1–Mn2 pairs at 4.58 Å, all of the Mn2–Mn3 pairs at 4.77 Å and none of the Mn1–Mn2 pairs at 5.34 Å", "energy_meV_per_magnetic_atom": -4.1}, {"order": "spins opposed in all of the Mn1–Mn2 pairs at 4.58 Å, none of the Mn2–Mn3 pairs at 4.77 Å and all of the Mn1–Mn2 pairs at 5.34 Å", "energy_meV_per_magnetic_atom": -1.9}, {"order": "parallel spins", "energy_meV_per_magnetic_atom": 0}]}, "structure": {"cell": {"a": 8.129, "c": 21.411}, "sites": [["Mn", "3a", 0, 0, 0], ["Mn", "3a", 0, 0, 0.2139], ["Mn", "3a", 0, 0, 0.5069], ["V", "3a", 0, 0, 0.7212], ["P", "9b", 0.0015, 0.2858, 0.6087], ["P", "9b", 0.0026, 0.7211, 0.1108], ["O", "9b", 0.0065, 0.8135, 0.0487], ["O", "9b", 0.0284, 0.1959, 0.9474], ["O", "9b", 0.0822, 0.2172, 0.5562], ["O", "9b", 0.0884, 0.2207, 0.2639], ["O", "9b", 0.1478, 0.4798, 0.3366], ["O", "9b", 0.1599, 0.6857, 0.437], ["O", "9b", 0.1985, 0.7473, 0.8304], ["O", "9b", 0.2016, 0.7549, 0.1229]], "relaxed_in": "r²SCAN+U (U = 1.7 eV on Mn and 1 eV on V)", "starting_structure": "a calculated one from the Alexandria database"}, "ground_state": {"method": "r²SCAN+U", "program": "dft", "energy_above_hull_meV_per_atom": 56}, "notes_on_the_results": {"notes": ["By their coarse meshes of k-points, the list's energies can be several meV off.", "The magnetic order is undecided, since the lowest states are too close to rank with confidence. One of them has a net moment of 4.0 μB per formula unit, and the values are for another. Spins are opposed in all of the Mn1–Mn2 pairs at 4.58 Å and in all of the Mn2–Mn3 pairs at 4.77 Å.", "This is the lowest state found from 23 collinear starts. The list's distances and energies, per Mn, are from rougher runs with fewer k-points, on the structure relaxed from parallel spins. With the two compared states relaxed and with the full k-points, this state lies 6.4 meV per Mn below parallel spins. The list leaves out further states, from +3.2 up.", "The starting structure's symmetry leaves electrons in a partly filled degenerate level, so strains that split it were tried too, and led to this state. Parallel spins weren't found with the same distortion, so the small difference between the two may hold more than a coupling of the spins.", "The electrons with a U may settle in several states, and this is the lowest that a search found in this cell.", "The ground state's Fermi level lies less than 0.1 eV below a gap of about 1.8 eV, with 1 hole between them for every 34 atoms. A functional without exact exchange, or a high symmetry, can spread out a carrier that the real crystal traps. It is a half-metal, with its gap in the minority spin. The polarisation's average reaches an edge of that gap, so the polarisation isn't a half-metal's 100% in the other spin, and the crystal may only be near one.", "The crystal comes out as a metal with its U, which suits insulators: a U favours moments, and an order of charges or orbitals that would open a gap can be missed."]}}